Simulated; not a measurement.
{"formula": "Ca2Au3Sb", "space_group": "Pmm2", "property": "plasma frequency and Fermi velocity", "method": {"name": "r²SCAN", "program": "The DFT code and BoltzTraP2 26.3.1", "known_error": "In our tests on 28 metals, its plasma frequencies missed the measured ones by 13% in the median and were mostly too high, most of all in the magnets Fe and FeSn, at 1.7 and 2.6 times the measured."}, "notes": ["BoltzTraP2 interpolated the bands from 630 irreducible k-points. The sums over the Fermi surface are at 300 K, without spin–orbit coupling. The plasma frequency is Drude's, unscreened. All electrons are taken to have one mean free path λ, which isn't calculated. Correlations that make electrons heavier are left out."], "structure": {"cell": {"a": 3.555, "b": 4.639, "c": 8.463}, "sites": [["Ca", "1a", 0, 0, 0], ["Ca", "1b", 0, 0.5, 0.4511], ["Au", "1c", 0.5, 0, 0.3106], ["Au", "1c", 0.5, 0, 0.6337], ["Au", "1d", 0.5, 0.5, 0.1351], ["Sb", "1d", 0.5, 0.5, 0.8035]], "relaxed_in": "r²SCAN", "starting_structure": "a calculated one, made by putting other elements into a structure from the Materials Project or the Crystallography Open Database and relaxing it with the learned potential PET-OMat"}, "values": {"plasma_frequency_eV": 4.98, "rms_fermi_velocity_1e5_m_per_s": 8.02, "resistivity_times_mean_free_path_1e-16_ohm_m2": 17.4, "lowest_plasma_frequency_eV": 4.52, "highest_plasma_frequency_eV": 5.76, "resistivity_times_mean_free_path_along_best_axis_1e-16_ohm_m2": 14.4, "resistivity_times_mean_free_path_along_worst_axis_1e-16_ohm_m2": 22.7}, "ground_state": {"method": "r²SCAN", "program": "dft", "energy_above_hull_meV_per_atom": 50, "magnetic_order": "none"}, "notes_on_the_results": {"notes": ["The plasma frequency is 5.76 eV along a, 4.55 along c and 4.52 along b, with a root mean square of 4.98. On their own k-mesh, these sums have 0.34 states per eV and atom at the Fermi level.", "The resistivity times λ is 14.4 × 10⁻¹⁶ Ω m² along a, 17.1 along b and 22.7 along c, with a harmonic mean of 17.4.", "The remaining notes are on the crystal's structure and ground state.", "Another structure of this formula, one from Alexandria in space group Fmmm, lies 10 meV per atom below the crystal."]}, "run_times": {"this_property": ["r²SCAN single point with band energies (6 atoms, 336 k-points, bands at 100 k-points): 22 s on 4 vCPUs (AMD EPYC).", "r²SCAN single point with band energies, 4 runs (6 atoms, 336 k-points): from 13 s (bands at 630 k-points) to 19 s (bands at 320 k-points) on 16 vCPUs (AMD EPYC), summing to 61 s.", "BoltzTraP2, band interpolation and Boltzmann transport, 3 runs (6 atoms, 4 bands): from 10 s (252 irreducible k-points) to 12 s (100 irreducible k-points) on 4 vCPUs (Intel Xeon), summing to 33 s.", "Together these used 20 vCPU-minutes."]}}